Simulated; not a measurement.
{"material": "amorphous Mg₀.₈Si₀.₂O₀.₈₇N₀.₂₂ on GaN", "family": "amorphous insulators on GaN and silicon carbide", "design": {"channel": "GaN", "host": "Mg", "guest": "Si", "share": 0.2, "nitrogen": 0.2}, "what": "one periodic stack of amorphous Mg₀.₈Si₀.₂O₀.₈₇N₀.₂₂ and GaN(0001), with two interfaces", "formula": "Ga120Mg53H18N136O64Si13", "method": "Quenched from the melt with the learned potential PET-MAD, and partly relaxed in r²SCAN with the channel's inner planes held. The barriers use this stack's line-up, HSE06 edges for the channel, and dielectric-dependent PBE0 edges for the vibrating glass. The channel is two mirrored halves, whose backs are capped with hydrogen and face each other across a gap.", "check_against_measurements": {"summary": "Barriers for holes were compared with 18 photoemission values from three groups, mostly of simple oxides on GaN. A change of insulator within one group's values was 0.63 eV off, against 1.03 eV for predicting no change, but among the metal oxides alone it was hardly better than predicting no change. Barriers for electrons failed the same check (1.6 eV off, no better than no change), and oxynitrides, the interface's own dipole and the other properties are unchecked.", "properties": {"barrier for holes": {"bar": "missed, with an error in a change of 0.63 eV, where 0.5 was allowed and predicting no change gives 1.03", "least_change_taken_as_resolved": "0.65 eV"}}, "failed": {"barrier for electrons": "an error in a change of 1.63 eV, against a bar of 0.50 and 1.60 for predicting no change"}}, "known_limit": "Against 12 measured cases on GaN and SiC, ten of this method's conduction edges were within about 0.8 eV, as often high as low. MgO's was about 3 eV too low, and that of an oxide of Al and Ti 1.5 eV too high. So a change in the barrier for electrons between insulators was no better than predicting none.", "caveats": ["By our own rule, a cell is partly crystallised if its cations' strongest Bragg peak is over half a perfect crystal's. Glassy ones have 0.15 to 0.4 of it, and some lie between.", "The hybrid's gaps of these glasses can miss those of real films by about 2 eV either way. Silica's is 9.9 eV against a measured 8.9 (Afanas'ev and Stesmans, 2000), and MgO's barriers on GaN are 2.3 eV for holes and 0.1 for electrons, against a measured 1.2 and 2.8 (Supardan and colleagues, 2019)."], "why_null": "On GaN, this method put the conduction edge about 3 eV too low for MgO, and 1.5 eV too high for an oxide of Al and Ti, so it gives no barrier for electrons for insulators like those.", "against_photoemission": "This very pair wasn't compared. In the check's MgO on GaN, the insulator's conduction edge over the channel's valence edge is 2.91 eV below one group's measured value, and the barrier for holes is 1.12 eV above one group's measured value. Nitrogen moves the valence edge, and this design may miss by another amount.", "quench_ps": 13.8, "partly_crystallised": false, "strongest_bragg_peak_of_the_cations": 0.437, "barriers_ev": {"electrons": null, "holes": 0.542}, "r2scan_gap_at_one_k_point_ev": 1.555, "largest_force_left_ev_angstrom": 0.072, "structure_from_learned_potential": {"lattice_angstrom": [[9.567, 5.524, 0.0], [-9.567, 5.524, 0.0], [0.0, 0.0, 46.708]], "sites_fractional": [["Ga", 0.0031, 0.5021, 0.5978], ["Ga", 0.1619, 0.8358, 0.6032], ["Ga", 0.0113, 0.0109, 0.6002], ["Ga", 0.175, 0.3402, 0.6019], ["Ga", 0.3448, 0.6757, 0.6028], ["Ga", 0.3443, 0.1753, 0.5989], ["Ga", 0.5104, 0.5054, 0.6031], ["Ga", 0.6737, 0.8422, 0.6021], ["Ga", 0.5043, 0.0049, 0.603], ["Ga", 0.6783, 0.3405, 0.5982], ["Ga", 0.8388, 0.6758, 0.596], ["Ga", 0.8391, 0.1678, 0.5998], ["N", 0.1736, 0.6736, 0.5892], ["N", 0.3328, 0.9998, 0.589], ["N", 0.1786, 0.1782, 0.5863], ["N", 0.3426, 0.5074, 0.5888], ["N", 0.5062, 0.8396, 0.5877], ["N", 0.5105, 0.3418, 0.5861], ["N", 0.6676, 0.6724, 0.5868], ["N", 0.8396, 0.0021, 0.5865], ["N", 0.6716, 0.1694, 0.5866], ["N", 0.8415, 0.5086, 0.585], ["N", 0.0084, 0.843, 0.5857], ["N", 0.0074, 0.337, 0.5868], ["Ga", 0.1688, 0.6687, 0.5458], ["Ga", 0.3332, 0.9993, 0.546], ["Ga", 0.1681, 0.1685, 0.5449], ["Ga", 0.3348, 0.501, 0.5462], ["Ga", 0.5011, 0.8342, 0.5458], ["Ga", 0.5013, 0.3352, 0.5447], ["Ga", 0.665, 0.6672, 0.5451], ["Ga", 0.8336, 0.9994, 0.5451], ["Ga", 0.6668, 0.166, 0.5451], ["Ga", 0.8339, 0.5005, 0.5437], ["Ga", 0.0025, 0.8357, 0.5444], ["Ga", 0.0011, 0.3329, 0.5449], ["N", 0.0, 0.5, 0.5314], ["N", 0.1667, 0.8333, 0.5314], ["N", 0.0, 0.0, 0.5314], ["N", 0.1667, 0.3333, 0.5314], ["N", 0.3333, 0.6667, 0.5314], ["N", 0.3333, 0.1667, 0.5314], ["N", 0.5, 0.5, 0.5314], ["N", 0.6667, 0.8333, 0.5314], ["N", 0.5, 0.0, 0.5314], ["N", 0.6667, 0.3333, 0.5314], ["N", 0.8333, 0.6667, 0.5314], ["N", 0.8333, 0.1667, 0.5314], ["Ga", 0.0, 0.5, 0.4895], ["Ga", 0.1667, 0.8333, 0.4895], ["Ga", 0.0, 0.0, 0.4895], ["Ga", 0.1667, 0.3333, 0.4895], ["Ga", 0.3333, 0.6667, 0.4895], ["Ga", 0.3333, 0.1667, 0.4895], ["Ga", 0.5, 0.5, 0.4895], ["Ga", 0.6667, 0.8333, 0.4895], ["Ga", 0.5, 0.0, 0.4895], ["Ga", 0.6667, 0.3333, 0.4895], ["Ga", 0.8333, 0.6667, 0.4895], ["Ga", 0.8333, 0.1667, 0.4895], ["N", 0.1667, 0.6667, 0.4758], ["N", 0.3333, 1.0, 0.4758], ["N", 0.1667, 0.1667, 0.4758], ["N", 0.3333, 0.5, 0.4758], ["N", 0.5, 0.8333, 0.4758], ["N", 0.5, 0.3333, 0.4758], ["N", 0.6667, 0.6667, 0.4758], ["N", 0.8333, 1.0, 0.4758], ["N", 0.6667, 0.1667, 0.4758], ["N", 0.8333, 0.5, 0.4758], ["N", 0.0, 0.8333, 0.4758], ["N", 1.0, 0.3333, 0.4758], ["Ga", 0.1667, 0.6667, 0.4339], ["Ga", 0.3333, 1.0, 0.4339], ["Ga", 0.1667, 0.1667, 0.4339], ["Ga", 0.3333, 0.5, 0.4339], ["Ga", 0.5, 0.8333, 0.4339], ["Ga", 0.5, 0.3333, 0.4339], ["Ga", 0.6667, 0.6667, 0.4339], ["Ga", 0.8333, 1.0, 0.4339], ["Ga", 0.6667, 0.1667, 0.4339], ["Ga", 0.8333, 0.5, 0.4339], ["Ga", 0.0, 0.8333, 0.4339], ["Ga", 1.0, 0.3333, 0.4339], ["N", 0.0, 0.5, 0.4202], ["N", 0.1667, 0.8333, 0.4202], ["N", 0.0, 0.0, 0.4202], ["N", 0.1667, 0.3333, 0.4202], ["N", 0.3333, 0.6667, 0.4202], ["N", 0.3333, 0.1667, 0.4202], ["N", 0.5, 0.5, 0.4202], ["N", 0.6667, 0.8333, 0.4202], ["N", 0.5, 0.0, 0.4202], ["N", 0.6667, 0.3333, 0.4202], ["N", 0.8333, 0.6667, 0.4202], ["N", 0.8333, 0.1667, 0.4202], ["Ga", 0.0, 0.5, 0.3783], ["Ga", 0.1667, 0.8333, 0.3783], ["Ga", 0.0, 0.0, 0.3783], ["Ga", 0.1667, 0.3333, 0.3783], ["Ga", 0.3333, 0.6667, 0.3783], ["Ga", 0.3333, 0.1667, 0.3783], ["Ga", 0.5, 0.5, 0.3783], ["Ga", 0.6667, 0.8333, 0.3783], ["Ga", 0.5, 0.0, 0.3783], ["Ga", 0.6667, 0.3333, 0.3783], ["Ga", 0.8333, 0.6667, 0.3783], ["Ga", 0.8333, 0.1667, 0.3783], ["N", 0.1667, 0.6667, 0.3646], ["N", 0.3333, 1.0, 0.3646], ["N", 0.1667, 0.1667, 0.3646], ["N", 0.3333, 0.5, 0.3646], ["N", 0.5, 0.8333, 0.3646], ["N", 0.5, 0.3333, 0.3646], ["N", 0.6667, 0.6667, 0.3646], ["N", 0.8333, 1.0, 0.3646], ["N", 0.6667, 0.1667, 0.3646], ["N", 0.8333, 0.5, 0.3646], ["N", 0.0, 0.8333, 0.3646], ["N", 1.0, 0.3333, 0.3646], ["H", 0.3333, 1.0, 0.3427], ["H", 0.1667, 0.1667, 0.3427], ["H", 0.3333, 0.5, 0.3427], ["H", 0.5, 0.8333, 0.3427], ["H", 0.6667, 0.6667, 0.3427], ["H", 0.6667, 0.1667, 0.3427], ["H", 0.8333, 0.5, 0.3427], ["H", 0.0, 0.8333, 0.3427], ["H", 1.0, 0.3333, 0.3427], ["Ga", 0.9971, 0.4978, 0.0001], ["Ga", 0.1618, 0.8288, 0.0009], ["Ga", 0.9989, 0.997, 0.0022], ["Ga", 0.1628, 0.3257, 0.0006], ["Ga", 0.3285, 0.6618, 0.9995], ["Ga", 0.3322, 0.1654, 0.998], ["Ga", 0.4986, 0.4976, 0.9981], ["Ga", 0.6624, 0.8268, 0.0024], ["Ga", 0.498, 0.9994, 0.0016], ["Ga", 0.6635, 0.3311, 0.9999], ["Ga", 0.8268, 0.6587, 0.0006], ["Ga", 0.8316, 0.1618, 0.9994], ["N", 0.1644, 0.6632, 0.014], ["N", 0.3296, 0.9988, 0.0136], ["N", 0.1663, 0.1638, 0.0144], ["N", 0.3296, 0.4947, 0.0124], ["N", 0.4946, 0.8293, 0.0141], ["N", 0.4963, 0.3308, 0.0131], ["N", 0.6619, 0.6599, 0.0145], ["N", 0.8312, 0.9967, 0.014], ["N", 0.6673, 0.1654, 0.0137], ["N", 0.8306, 0.4954, 0.0143], ["N", 0.9941, 0.8279, 0.014], ["N", 0.9984, 0.3293, 0.013], ["Ga", 0.1666, 0.6662, 0.0557], ["Ga", 0.3328, 0.0005, 0.0555], ["Ga", 0.1677, 0.1668, 0.0559], ["Ga", 0.3335, 0.4995, 0.0551], ["Ga", 0.4988, 0.8327, 0.0558], ["Ga", 0.4994, 0.3331, 0.055], ["Ga", 0.666, 0.665, 0.0559], ["Ga", 0.8332, 0.0001, 0.0559], ["Ga", 0.6672, 0.1671, 0.0556], ["Ga", 0.833, 0.4993, 0.0557], ["Ga", 0.9991, 0.8322, 0.0559], ["Ga", 0.9998, 0.3329, 0.0554], ["N", 0.0, 0.5, 0.0693], ["N", 0.1667, 0.8333, 0.0693], ["N", 0.0, 0.0, 0.0693], ["N", 0.1667, 0.3333, 0.0693], ["N", 0.3333, 0.6667, 0.0693], ["N", 0.3333, 0.1667, 0.0693], ["N", 0.5, 0.5, 0.0693], ["N", 0.6667, 0.8333, 0.0693], ["N", 0.5, 0.0, 0.0693], ["N", 0.6667, 0.3333, 0.0693], ["N", 0.8333, 0.6667, 0.0693], ["N", 0.8333, 0.1667, 0.0693], ["Ga", 0.0, 0.5, 0.1112], ["Ga", 0.1667, 0.8333, 0.1112], ["Ga", 0.0, 0.0, 0.1112], ["Ga", 0.1667, 0.3333, 0.1112], ["Ga", 0.3333, 0.6667, 0.1112], ["Ga", 0.3333, 0.1667, 0.1112], ["Ga", 0.5, 0.5, 0.1112], ["Ga", 0.6667, 0.8333, 0.1112], ["Ga", 0.5, 0.0, 0.1112], ["Ga", 0.6667, 0.3333, 0.1112], ["Ga", 0.8333, 0.6667, 0.1112], ["Ga", 0.8333, 0.1667, 0.1112], ["N", 0.1667, 0.6667, 0.1249], ["N", 0.3333, 1.0, 0.1249], ["N", 0.1667, 0.1667, 0.1249], ["N", 0.3333, 0.5, 0.1249], ["N", 0.5, 0.8333, 0.1249], ["N", 0.5, 0.3333, 0.1249], ["N", 0.6667, 0.6667, 0.1249], ["N", 0.8333, 1.0, 0.1249], ["N", 0.6667, 0.1667, 0.1249], ["N", 0.8333, 0.5, 0.1249], ["N", 0.0, 0.8333, 0.1249], ["N", 1.0, 0.3333, 0.1249], ["Ga", 0.1667, 0.6667, 0.1668], ["Ga", 0.3333, 1.0, 0.1668], ["Ga", 0.1667, 0.1667, 0.1668], ["Ga", 0.3333, 0.5, 0.1668], ["Ga", 0.5, 0.8333, 0.1668], ["Ga", 0.5, 0.3333, 0.1668], ["Ga", 0.6667, 0.6667, 0.1668], ["Ga", 0.8333, 1.0, 0.1668], ["Ga", 0.6667, 0.1667, 0.1668], ["Ga", 0.8333, 0.5, 0.1668], ["Ga", 0.0, 0.8333, 0.1668], ["Ga", 1.0, 0.3333, 0.1668], ["N", 0.0, 0.5, 0.1805], ["N", 0.1667, 0.8333, 0.1805], ["N", 0.0, 0.0, 0.1805], ["N", 0.1667, 0.3333, 0.1805], ["N", 0.3333, 0.6667, 0.1805], ["N", 0.3333, 0.1667, 0.1805], ["N", 0.5, 0.5, 0.1805], ["N", 0.6667, 0.8333, 0.1805], ["N", 0.5, 0.0, 0.1805], ["N", 0.6667, 0.3333, 0.1805], ["N", 0.8333, 0.6667, 0.1805], ["N", 0.8333, 0.1667, 0.1805], ["Ga", 0.0, 0.5, 0.2224], ["Ga", 0.1667, 0.8333, 0.2224], ["Ga", 0.0, 0.0, 0.2224], ["Ga", 0.1667, 0.3333, 0.2224], ["Ga", 0.3333, 0.6667, 0.2224], ["Ga", 0.3333, 0.1667, 0.2224], ["Ga", 0.5, 0.5, 0.2224], ["Ga", 0.6667, 0.8333, 0.2224], ["Ga", 0.5, 0.0, 0.2224], ["Ga", 0.6667, 0.3333, 0.2224], ["Ga", 0.8333, 0.6667, 0.2224], ["Ga", 0.8333, 0.1667, 0.2224], ["N", 0.1667, 0.6667, 0.2361], ["N", 0.3333, 1.0, 0.2361], ["N", 0.1667, 0.1667, 0.2361], ["N", 0.3333, 0.5, 0.2361], ["N", 0.5, 0.8333, 0.2361], ["N", 0.5, 0.3333, 0.2361], ["N", 0.6667, 0.6667, 0.2361], ["N", 0.8333, 1.0, 0.2361], ["N", 0.6667, 0.1667, 0.2361], ["N", 0.8333, 0.5, 0.2361], ["N", 0.0, 0.8333, 0.2361], ["N", 1.0, 0.3333, 0.2361], ["H", 0.3333, 1.0, 0.258], ["H", 0.1667, 0.1667, 0.258], ["H", 0.3333, 0.5, 0.258], ["H", 0.5, 0.8333, 0.258], ["H", 0.6667, 0.6667, 0.258], ["H", 0.6667, 0.1667, 0.258], ["H", 0.8333, 0.5, 0.258], ["H", 0.0, 0.8333, 0.258], ["H", 1.0, 0.3333, 0.258], ["Mg", 0.2245, 0.4832, 0.8791], ["N", 0.9942, 0.68, 0.9066], ["Si", 0.3822, 0.9731, 0.75], ["O", 0.5338, 0.2908, 0.6839], ["Mg", 0.8023, 0.6286, 0.8879], ["Mg", 0.3528, 0.5143, 0.6603], ["O", 0.6286, 0.7966, 0.8382], ["O", 0.5151, 0.4698, 0.8509], ["Mg", 0.2364, 0.727, 0.8257], ["O", 0.8159, 0.6446, 0.961], ["Mg", 0.1747, 0.7804, 0.8811], ["O", 0.5243, 0.9264, 0.8637], ["Mg", 0.4999, 0.3405, 0.9374], ["O", 0.0689, 0.1163, 0.8071], ["O", 0.3175, 0.8967, 0.7194], ["O", 0.5428, 0.1724, 0.9088], ["Si", 0.8424, 0.4514, 0.6581], ["O", 0.9837, 0.3829, 0.7376], ["Si", 0.9527, 0.7558, 0.6615], ["O", 0.0182, 0.0148, 0.9619], ["Mg", 0.4448, 0.574, 0.8249], ["Mg", 0.4119, 0.7352, 0.7791], ["Mg", 0.9591, 0.5086, 0.7109], ["Mg", 0.4939, 0.9851, 0.8982], ["Mg", 0.8751, 0.009, 0.6603], ["Si", 0.487, 0.5213, 0.8817], ["Si", 0.7235, 0.2357, 0.826], ["N", 0.831, 0.3256, 0.91], ["O", 0.9397, 0.9496, 0.8541], ["O", 0.9952, 0.4971, 0.9608], ["O", 0.1847, 0.3517, 0.6425], ["O", 0.4981, 0.0034, 0.9618], ["O", 0.844, 0.7099, 0.6343], ["N", 0.6452, 0.0564, 0.6954], ["O", 0.6812, 0.8502, 0.6427], ["Mg", 0.6427, 0.4383, 0.7094], ["O", 0.2153, 0.309, 0.7445], ["O", 0.624, 0.9321, 0.9159], ["Mg", 0.9017, 0.5715, 0.8157], ["O", 0.7926, 0.053, 0.7521], ["Mg", 0.6899, 0.1636, 0.6585], ["O", 0.5105, 0.7472, 0.7053], ["O", 0.3471, 0.6799, 0.6434], ["N", 0.5259, 0.6335, 0.7772], ["N", 0.73, 0.0768, 0.8241], ["Si", 0.6928, 0.6648, 0.7784], ["Mg", 0.5832, 0.7993, 0.8831], ["O", 0.6516, 0.8167, 0.9634], ["N", 0.5823, 0.2002, 0.8042], ["Si", 0.321, 0.3162, 0.7193], ["Si", 0.5305, 0.3432, 0.6514], ["Mg", 0.0519, 0.0495, 0.7093], ["O", 0.137, 0.59, 0.8598], ["O", 0.7212, 0.6339, 0.7388], ["O", 0.8486, 0.8473, 0.9212], ["O", 0.4767, 0.3904, 0.7341], ["O", 0.1057, 0.7917, 0.6453], ["Mg", 0.6912, 0.6921, 0.6574], ["O", 0.2505, 0.1594, 0.8462], ["Si", 0.6856, 0.3045, 0.894], ["Mg", 0.2819, 0.2207, 0.8854], ["N", 0.3146, 0.1615, 0.9567], ["Mg", 0.3024, 0.4579, 0.7749], ["N", 0.9677, 0.6415, 0.7448], ["N", 0.5259, 0.4968, 0.6458], ["O", 0.3269, 0.657, 0.9592], ["Mg", 0.0734, 0.5494, 0.7651], ["O", 0.1309, 0.1119, 0.9125], ["Mg", 0.3166, 0.7187, 0.7151], ["Mg", 0.9229, 0.1068, 0.835], ["Mg", 0.6691, 0.0811, 0.7788], ["O", 0.3269, 0.3609, 0.8068], ["O", 0.4972, 0.5031, 0.9581], ["Mg", 0.1636, 0.6532, 0.6562], ["O", 0.2697, 0.5726, 0.8078], ["N", 0.8802, 0.3748, 0.8193], ["O", 0.3124, 0.855, 0.9133], ["Mg", 0.541, 0.8761, 0.6661], ["Mg", 0.9792, 0.7966, 0.9416], ["N", 0.9193, 0.8585, 0.6834], ["Mg", 0.3918, 0.0185, 0.8148], ["Mg", 0.3223, 0.9818, 0.9453], ["N", 0.6878, 0.3553, 0.639], ["O", 0.271, 0.5989, 0.7497], ["O", 0.8331, 0.1554, 0.9591], ["O", 0.8475, 0.1619, 0.6388], ["Mg", 0.5623, 0.3007, 0.7674], ["O", 0.0226, 0.9409, 0.7439], ["O", 0.9866, 0.1717, 0.6914], ["O", 0.1547, 0.5724, 0.6932], ["Mg", 0.9124, 0.7686, 0.7212], ["Mg", 0.3111, 0.48, 0.9393], ["Mg", 0.6702, 0.1685, 0.9431], ["O", 0.1193, 0.3064, 0.8459], ["O", 0.2518, 0.1774, 0.6992], ["Mg", 0.1615, 0.6653, 0.9387], ["Mg", 0.795, 0.7791, 0.8333], ["Mg", 0.9849, 0.3355, 0.939], ["Si", 0.5874, 0.9188, 0.8335], ["O", 0.9855, 0.4912, 0.6383], ["Mg", 0.07, 0.8184, 0.7705], ["N", 0.836, 0.8077, 0.7911], ["Si", 0.1599, 0.1481, 0.9475], ["Mg", 0.1597, 0.4288, 0.7208], ["Mg", 0.2033, 0.1873, 0.6575], ["O", 0.4968, 0.9204, 0.7582], ["O", 0.4143, 0.6134, 0.8691], ["O", 0.7299, 0.3911, 0.7391], ["O", 0.2262, 0.891, 0.8428], ["Mg", 0.0025, 0.308, 0.6611], ["O", 0.628, 0.6514, 0.8968], ["Mg", 0.9925, 0.5013, 0.8909], ["O", 0.0414, 0.0425, 0.638], ["N", 0.714, 0.5179, 0.7872], ["O", 0.4486, 0.8645, 0.8128], ["Mg", 0.8488, 0.1971, 0.7177], ["O", 0.6678, 0.2805, 0.8584], ["O", 0.0826, 0.6729, 0.7981], ["O", 0.1439, 0.4855, 0.9154], ["O", 0.5152, 0.0095, 0.6415], ["O", 0.8553, 0.3444, 0.681], ["O", 0.6579, 0.3287, 0.9604], ["N", 0.3713, 0.4011, 0.904], ["O", 0.6698, 0.4393, 0.9046], ["Mg", 0.8281, 0.4872, 0.9407], ["Mg", 0.0815, 0.4514, 0.8273], ["O", 0.1536, 0.294, 0.9575], ["Mg", 0.4847, 0.1, 0.701], ["O", 0.8072, 0.6151, 0.846], ["Mg", 0.6729, 0.6759, 0.9411], ["Mg", 0.5033, 0.598, 0.7308], ["Mg", 0.9786, 0.9532, 0.8936], ["Si", 0.8021, 0.5409, 0.7553], ["Mg", 0.106, 0.9699, 0.8338], ["Mg", 0.6361, 0.4217, 0.8309], ["Mg", 0.6278, 0.9282, 0.7263], ["Mg", 0.4938, 0.8334, 0.9475], ["O", 0.3372, 0.4511, 0.7002], ["Si", 0.2013, 0.2451, 0.8249], ["O", 0.38, 0.2142, 0.6384], ["N", 0.8701, 0.589, 0.6794], ["O", 0.2793, 0.944, 0.7774], ["O", 0.4721, 0.1369, 0.7425], ["Mg", 0.9229, 0.997, 0.7706], ["O", 0.1522, 0.8234, 0.9615], ["Mg", 0.7938, 0.9722, 0.9408]]}, "structure_after_r2scan": {"lattice_angstrom": [[9.567, 5.524, 0.0], [-9.567, 5.524, 0.0], [0.0, 0.0, 46.708]], "sites_fractional": [["Ga", 0.0007, 0.5008, 0.5977], ["Ga", 0.1603, 0.8355, 0.6031], ["Ga", 0.0093, 0.01, 0.6002], ["Ga", 0.1731, 0.3395, 0.6021], ["Ga", 0.3424, 0.6751, 0.6029], ["Ga", 0.3419, 0.1746, 0.599], ["Ga", 0.508, 0.5048, 0.6034], ["Ga", 0.6714, 0.841, 0.602], ["Ga", 0.5024, 0.0045, 0.6024], ["Ga", 0.6758, 0.34, 0.5985], ["Ga", 0.8366, 0.6754, 0.5962], ["Ga", 0.8373, 0.1671, 0.5999], ["N", 0.1713, 0.6726, 0.5891], ["N", 0.3311, 0.9998, 0.5887], ["N", 0.1768, 0.1776, 0.5864], ["N", 0.3405, 0.5069, 0.5888], ["N", 0.5042, 0.8387, 0.5876], ["N", 0.5084, 0.3413, 0.5861], ["N", 0.6656, 0.6716, 0.5868], ["N", 0.8378, 0.0015, 0.5866], ["N", 0.6706, 0.1698, 0.5865], ["N", 0.8395, 0.5082, 0.5851], ["N", 0.0063, 0.8422, 0.5857], ["N", 0.0058, 0.3361, 0.5867], ["Ga", 0.1686, 0.6687, 0.5459], ["Ga", 0.3329, 0.9994, 0.546], ["Ga", 0.1679, 0.1686, 0.5451], ["Ga", 0.3347, 0.5009, 0.5463], ["Ga", 0.5009, 0.8341, 0.5459], ["Ga", 0.5011, 0.3353, 0.5449], ["Ga", 0.6646, 0.6671, 0.5452], ["Ga", 0.8334, 0.9993, 0.5452], ["Ga", 0.6668, 0.1662, 0.5452], ["Ga", 0.8337, 0.5005, 0.5439], ["Ga", 0.0022, 0.8356, 0.5446], ["Ga", 0.0011, 0.3327, 0.545], ["N", 0.0, 0.5, 0.5314], ["N", 0.1667, 0.8333, 0.5314], ["N", 0.0, 0.0, 0.5314], ["N", 0.1667, 0.3333, 0.5314], ["N", 0.3333, 0.6667, 0.5314], ["N", 0.3333, 0.1667, 0.5314], ["N", 0.5, 0.5, 0.5314], ["N", 0.6667, 0.8333, 0.5314], ["N", 0.5, 0.0, 0.5314], ["N", 0.6667, 0.3333, 0.5314], ["N", 0.8333, 0.6667, 0.5314], ["N", 0.8333, 0.1667, 0.5314], ["Ga", 0.0, 0.5, 0.4895], ["Ga", 0.1667, 0.8333, 0.4895], ["Ga", 0.0, 0.0, 0.4895], ["Ga", 0.1667, 0.3333, 0.4895], ["Ga", 0.3333, 0.6667, 0.4895], ["Ga", 0.3333, 0.1667, 0.4895], ["Ga", 0.5, 0.5, 0.4895], ["Ga", 0.6667, 0.8333, 0.4895], ["Ga", 0.5, 0.0, 0.4895], ["Ga", 0.6667, 0.3333, 0.4895], ["Ga", 0.8333, 0.6667, 0.4895], ["Ga", 0.8333, 0.1667, 0.4895], ["N", 0.1667, 0.6667, 0.4758], ["N", 0.3333, 1.0, 0.4758], ["N", 0.1667, 0.1667, 0.4758], ["N", 0.3333, 0.5, 0.4758], ["N", 0.5, 0.8333, 0.4758], ["N", 0.5, 0.3333, 0.4758], ["N", 0.6667, 0.6667, 0.4758], ["N", 0.8333, 1.0, 0.4758], ["N", 0.6667, 0.1667, 0.4758], ["N", 0.8333, 0.5, 0.4758], ["N", 0.0, 0.8333, 0.4758], ["N", 1.0, 0.3333, 0.4758], ["Ga", 0.1667, 0.6667, 0.4339], ["Ga", 0.3333, 1.0, 0.4339], ["Ga", 0.1667, 0.1667, 0.4339], ["Ga", 0.3333, 0.5, 0.4339], ["Ga", 0.5, 0.8333, 0.4339], ["Ga", 0.5, 0.3333, 0.4339], ["Ga", 0.6667, 0.6667, 0.4339], ["Ga", 0.8333, 1.0, 0.4339], ["Ga", 0.6667, 0.1667, 0.4339], ["Ga", 0.8333, 0.5, 0.4339], ["Ga", 0.0, 0.8333, 0.4339], ["Ga", 1.0, 0.3333, 0.4339], ["N", 0.0, 0.5, 0.4202], ["N", 0.1667, 0.8333, 0.4202], ["N", 0.0, 0.0, 0.4202], ["N", 0.1667, 0.3333, 0.4202], ["N", 0.3333, 0.6667, 0.4202], ["N", 0.3333, 0.1667, 0.4202], ["N", 0.5, 0.5, 0.4202], ["N", 0.6667, 0.8333, 0.4202], ["N", 0.5, 0.0, 0.4202], ["N", 0.6667, 0.3333, 0.4202], ["N", 0.8333, 0.6667, 0.4202], ["N", 0.8333, 0.1667, 0.4202], ["Ga", 0.0, 0.5, 0.3783], ["Ga", 0.1667, 0.8333, 0.3783], ["Ga", 0.0, 0.0, 0.3783], ["Ga", 0.1667, 0.3333, 0.3783], ["Ga", 0.3333, 0.6667, 0.3783], ["Ga", 0.3333, 0.1667, 0.3783], ["Ga", 0.5, 0.5, 0.3783], ["Ga", 0.6667, 0.8333, 0.3783], ["Ga", 0.5, 0.0, 0.3783], ["Ga", 0.6667, 0.3333, 0.3783], ["Ga", 0.8333, 0.6667, 0.3783], ["Ga", 0.8333, 0.1667, 0.3783], ["N", 0.1667, 0.6667, 0.3646], ["N", 0.3333, 1.0, 0.3646], ["N", 0.1667, 0.1667, 0.3646], ["N", 0.3333, 0.5, 0.3646], ["N", 0.5, 0.8333, 0.3646], ["N", 0.5, 0.3333, 0.3646], ["N", 0.6667, 0.6667, 0.3646], ["N", 0.8333, 1.0, 0.3646], ["N", 0.6667, 0.1667, 0.3646], ["N", 0.8333, 0.5, 0.3646], ["N", 0.0, 0.8333, 0.3646], ["N", 1.0, 0.3333, 0.3646], ["H", 0.3333, 1.0, 0.3427], ["H", 0.1667, 0.1667, 0.3427], ["H", 0.3333, 0.5, 0.3427], ["H", 0.5, 0.8333, 0.3427], ["H", 0.6667, 0.6667, 0.3427], ["H", 0.6667, 0.1667, 0.3427], ["H", 0.8333, 0.5, 0.3427], ["H", 0.0, 0.8333, 0.3427], ["H", 1.0, 0.3333, 0.3427], ["Ga", 0.995, 0.4959, 0.9999], ["Ga", 0.1599, 0.8272, 0.0007], ["Ga", 0.9977, 0.9957, 0.0022], ["Ga", 0.1613, 0.324, 0.0005], ["Ga", 0.3264, 0.6598, 0.9993], ["Ga", 0.3305, 0.1639, 0.998], ["Ga", 0.4972, 0.4965, 0.9982], ["Ga", 0.6606, 0.8253, 0.0023], ["Ga", 0.4964, 0.9978, 0.0014], ["Ga", 0.6622, 0.3303, 0.9997], ["Ga", 0.8257, 0.6577, 0.0004], ["Ga", 0.8299, 0.1601, 0.9993], ["N", 0.1627, 0.6617, 0.0139], ["N", 0.3282, 0.9971, 0.0136], ["N", 0.165, 0.1627, 0.0145], ["N", 0.328, 0.4934, 0.0125], ["N", 0.4928, 0.8277, 0.014], ["N", 0.4952, 0.3297, 0.0131], ["N", 0.6611, 0.6591, 0.0145], ["N", 0.8297, 0.9952, 0.014], ["N", 0.6658, 0.1642, 0.0136], ["N", 0.8293, 0.4944, 0.0143], ["N", 0.993, 0.8267, 0.014], ["N", 0.9969, 0.3277, 0.0129], ["Ga", 0.1665, 0.6661, 0.0554], ["Ga", 0.3325, 0.0003, 0.0553], ["Ga", 0.1676, 0.1668, 0.0559], ["Ga", 0.3332, 0.4994, 0.055], ["Ga", 0.4985, 0.8325, 0.0557], ["Ga", 0.4992, 0.333, 0.0549], ["Ga", 0.6659, 0.665, 0.0558], ["Ga", 0.833, 1.0, 0.0558], ["Ga", 0.667, 0.167, 0.0554], ["Ga", 0.8328, 0.4992, 0.0556], ["Ga", 0.9989, 0.832, 0.0557], ["Ga", 0.9997, 0.3328, 0.0552], ["N", 0.0, 0.5, 0.0693], ["N", 0.1667, 0.8333, 0.0693], ["N", 0.0, 0.0, 0.0693], ["N", 0.1667, 0.3333, 0.0693], ["N", 0.3333, 0.6667, 0.0693], ["N", 0.3333, 0.1667, 0.0693], ["N", 0.5, 0.5, 0.0693], ["N", 0.6667, 0.8333, 0.0693], ["N", 0.5, 0.0, 0.0693], ["N", 0.6667, 0.3333, 0.0693], ["N", 0.8333, 0.6667, 0.0693], ["N", 0.8333, 0.1667, 0.0693], ["Ga", 0.0, 0.5, 0.1112], ["Ga", 0.1667, 0.8333, 0.1112], ["Ga", 0.0, 0.0, 0.1112], ["Ga", 0.1667, 0.3333, 0.1112], ["Ga", 0.3333, 0.6667, 0.1112], ["Ga", 0.3333, 0.1667, 0.1112], ["Ga", 0.5, 0.5, 0.1112], ["Ga", 0.6667, 0.8333, 0.1112], ["Ga", 0.5, 0.0, 0.1112], ["Ga", 0.6667, 0.3333, 0.1112], ["Ga", 0.8333, 0.6667, 0.1112], ["Ga", 0.8333, 0.1667, 0.1112], ["N", 0.1667, 0.6667, 0.1249], ["N", 0.3333, 1.0, 0.1249], ["N", 0.1667, 0.1667, 0.1249], ["N", 0.3333, 0.5, 0.1249], ["N", 0.5, 0.8333, 0.1249], ["N", 0.5, 0.3333, 0.1249], ["N", 0.6667, 0.6667, 0.1249], ["N", 0.8333, 1.0, 0.1249], ["N", 0.6667, 0.1667, 0.1249], ["N", 0.8333, 0.5, 0.1249], ["N", 0.0, 0.8333, 0.1249], ["N", 1.0, 0.3333, 0.1249], ["Ga", 0.1667, 0.6667, 0.1668], ["Ga", 0.3333, 1.0, 0.1668], ["Ga", 0.1667, 0.1667, 0.1668], ["Ga", 0.3333, 0.5, 0.1668], ["Ga", 0.5, 0.8333, 0.1668], ["Ga", 0.5, 0.3333, 0.1668], ["Ga", 0.6667, 0.6667, 0.1668], ["Ga", 0.8333, 1.0, 0.1668], ["Ga", 0.6667, 0.1667, 0.1668], ["Ga", 0.8333, 0.5, 0.1668], ["Ga", 0.0, 0.8333, 0.1668], ["Ga", 1.0, 0.3333, 0.1668], ["N", 0.0, 0.5, 0.1805], ["N", 0.1667, 0.8333, 0.1805], ["N", 0.0, 0.0, 0.1805], ["N", 0.1667, 0.3333, 0.1805], ["N", 0.3333, 0.6667, 0.1805], ["N", 0.3333, 0.1667, 0.1805], ["N", 0.5, 0.5, 0.1805], ["N", 0.6667, 0.8333, 0.1805], ["N", 0.5, 0.0, 0.1805], ["N", 0.6667, 0.3333, 0.1805], ["N", 0.8333, 0.6667, 0.1805], ["N", 0.8333, 0.1667, 0.1805], ["Ga", 0.0, 0.5, 0.2224], ["Ga", 0.1667, 0.8333, 0.2224], ["Ga", 0.0, 0.0, 0.2224], ["Ga", 0.1667, 0.3333, 0.2224], ["Ga", 0.3333, 0.6667, 0.2224], ["Ga", 0.3333, 0.1667, 0.2224], ["Ga", 0.5, 0.5, 0.2224], ["Ga", 0.6667, 0.8333, 0.2224], ["Ga", 0.5, 0.0, 0.2224], ["Ga", 0.6667, 0.3333, 0.2224], ["Ga", 0.8333, 0.6667, 0.2224], ["Ga", 0.8333, 0.1667, 0.2224], ["N", 0.1667, 0.6667, 0.2361], ["N", 0.3333, 1.0, 0.2361], ["N", 0.1667, 0.1667, 0.2361], ["N", 0.3333, 0.5, 0.2361], ["N", 0.5, 0.8333, 0.2361], ["N", 0.5, 0.3333, 0.2361], ["N", 0.6667, 0.6667, 0.2361], ["N", 0.8333, 1.0, 0.2361], ["N", 0.6667, 0.1667, 0.2361], ["N", 0.8333, 0.5, 0.2361], ["N", 0.0, 0.8333, 0.2361], ["N", 1.0, 0.3333, 0.2361], ["H", 0.3333, 1.0, 0.258], ["H", 0.1667, 0.1667, 0.258], ["H", 0.3333, 0.5, 0.258], ["H", 0.5, 0.8333, 0.258], ["H", 0.6667, 0.6667, 0.258], ["H", 0.6667, 0.1667, 0.258], ["H", 0.8333, 0.5, 0.258], ["H", 0.0, 0.8333, 0.258], ["H", 1.0, 0.3333, 0.258], ["Mg", 0.2147, 0.4716, 0.8786], ["N", 0.9863, 0.666, 0.9075], ["Si", 0.3705, 0.9605, 0.7495], ["O", 0.5263, 0.2884, 0.6839], ["Mg", 0.798, 0.623, 0.8874], ["Mg", 0.3472, 0.5142, 0.6615], ["O", 0.6168, 0.7863, 0.8381], ["O", 0.5075, 0.4619, 0.8514], ["Mg", 0.2269, 0.7194, 0.8253], ["O", 0.813, 0.6425, 0.961], ["Mg", 0.1661, 0.7705, 0.881], ["O", 0.5102, 0.9143, 0.8631], ["Mg", 0.4962, 0.3389, 0.9372], ["O", 0.061, 0.1083, 0.8077], ["O", 0.3036, 0.8819, 0.7193], ["O", 0.5348, 0.1659, 0.909], ["Si", 0.8398, 0.4503, 0.6581], ["O", 0.9739, 0.3749, 0.7375], ["Si", 0.9496, 0.7557, 0.661], ["O", 0.016, 0.0122, 0.9622], ["Mg", 0.4346, 0.5655, 0.8254], ["Mg", 0.4011, 0.724, 0.7789], ["Mg", 0.9531, 0.5023, 0.7107], ["Mg", 0.4869, 0.9791, 0.8975], ["Mg", 0.8709, 0.0083, 0.6601], ["Si", 0.4814, 0.5139, 0.8822], ["Si", 0.7131, 0.226, 0.826], ["N", 0.8233, 0.3142, 0.9096], ["O", 0.9283, 0.9435, 0.8541], ["O", 0.9894, 0.491, 0.9609], ["O", 0.1815, 0.3509, 0.6425], ["O", 0.4943, 0.9993, 0.9617], ["O", 0.8382, 0.709, 0.6343], ["N", 0.6366, 0.0503, 0.6949], ["O", 0.6758, 0.8491, 0.6424], ["Mg", 0.6262, 0.4295, 0.7109], ["O", 0.2011, 0.2955, 0.7449], ["O", 0.6166, 0.9242, 0.9152], ["Mg", 0.8902, 0.5618, 0.8152], ["O", 0.7815, 0.0424, 0.7516], ["Mg", 0.6856, 0.1617, 0.6585], ["O", 0.5017, 0.7368, 0.7048], ["O", 0.3418, 0.6792, 0.6434], ["N", 0.5162, 0.6236, 0.777], ["N", 0.7196, 0.0673, 0.8241], ["Si", 0.6823, 0.6548, 0.779], ["Mg", 0.5741, 0.7906, 0.8824], ["O", 0.6463, 0.8133, 0.9635], ["N", 0.5722, 0.1902, 0.8042], ["Si", 0.3093, 0.3039, 0.7202], ["Si", 0.5262, 0.3431, 0.6515], ["Mg", 0.042, 0.0414, 0.7094], ["O", 0.1299, 0.5826, 0.8599], ["O", 0.7098, 0.6203, 0.7373], ["O", 0.8455, 0.8452, 0.9211], ["O", 0.4625, 0.3759, 0.7358], ["O", 0.103, 0.7916, 0.6446], ["Mg", 0.6872, 0.6936, 0.6583], ["O", 0.2403, 0.1511, 0.8473], ["Si", 0.6784, 0.2963, 0.8937], ["Mg", 0.2837, 0.2132, 0.8861], ["N", 0.3116, 0.1584, 0.9568], ["Mg", 0.2933, 0.4463, 0.7751], ["N", 0.9573, 0.6317, 0.7446], ["N", 0.5217, 0.4966, 0.646], ["O", 0.3216, 0.6528, 0.9591], ["Mg", 0.0636, 0.5402, 0.7649], ["O", 0.127, 0.1104, 0.9129], ["Mg", 0.3074, 0.7058, 0.7148], ["Mg", 0.9138, 0.1023, 0.8349], ["Mg", 0.6571, 0.0683, 0.7787], ["O", 0.3184, 0.3523, 0.8075], ["O", 0.4944, 0.5013, 0.9585], ["Mg", 0.156, 0.6493, 0.6564], ["O", 0.2606, 0.5641, 0.8079], ["N", 0.87, 0.366, 0.82], ["O", 0.3055, 0.85, 0.9132], ["Mg", 0.5334, 0.8739, 0.6654], ["Mg", 0.9761, 0.7918, 0.9407], ["N", 0.9113, 0.8553, 0.6829], ["Mg", 0.3817, 0.0093, 0.8142], ["Mg", 0.3187, 0.9788, 0.9449], ["N", 0.6838, 0.3554, 0.6392], ["O", 0.2617, 0.5867, 0.7494], ["O", 0.8273, 0.1504, 0.9591], ["O", 0.8446, 0.1613, 0.6388], ["Mg", 0.5521, 0.2895, 0.7673], ["O", 0.0107, 0.93, 0.7436], ["O", 0.9827, 0.1706, 0.6915], ["O", 0.1482, 0.5586, 0.6923], ["Mg", 0.903, 0.7582, 0.7202], ["Mg", 0.3062, 0.475, 0.939], ["Mg", 0.6653, 0.1661, 0.9429], ["O", 0.111, 0.3, 0.8462], ["O", 0.2432, 0.1672, 0.6996], ["Mg", 0.1544, 0.6588, 0.9383], ["Mg", 0.7857, 0.7724, 0.8331], ["Mg", 0.9784, 0.3296, 0.9388], ["Si", 0.5767, 0.9095, 0.8331], ["O", 0.9811, 0.4854, 0.638], ["Mg", 0.059, 0.8089, 0.77], ["N", 0.8256, 0.7987, 0.7909], ["Si", 0.1567, 0.1449, 0.9477], ["Mg", 0.1476, 0.4144, 0.7208], ["Mg", 0.1991, 0.1859, 0.658], ["O", 0.4853, 0.9081, 0.7575], ["O", 0.4054, 0.6033, 0.8701], ["O", 0.7184, 0.3801, 0.7388], ["O", 0.2162, 0.8831, 0.843], ["Mg", 0.9994, 0.3087, 0.6613], ["O", 0.623, 0.6457, 0.8969], ["Mg", 0.9848, 0.4912, 0.8906], ["O", 0.0385, 0.0424, 0.638], ["N", 0.7042, 0.5089, 0.7867], ["O", 0.4399, 0.8566, 0.812], ["Mg", 0.838, 0.1903, 0.7175], ["O", 0.6566, 0.2703, 0.8584], ["O", 0.0721, 0.6623, 0.7982], ["O", 0.1376, 0.4765, 0.9153], ["O", 0.5122, 0.0095, 0.6408], ["O", 0.8482, 0.3408, 0.6808], ["O", 0.6551, 0.3267, 0.9604], ["N", 0.3693, 0.3932, 0.905], ["O", 0.6672, 0.4334, 0.9045], ["Mg", 0.8247, 0.4851, 0.94], ["Mg", 0.0715, 0.4445, 0.8272], ["O", 0.1503, 0.2903, 0.958], ["Mg", 0.4787, 0.0964, 0.7009], ["O", 0.799, 0.6087, 0.8458], ["Mg", 0.6691, 0.6728, 0.941], ["Mg", 0.4951, 0.5896, 0.731], ["Mg", 0.9694, 0.9587, 0.8934], ["Si", 0.791, 0.5313, 0.7546], ["Mg", 0.0957, 0.962, 0.8341], ["Mg", 0.6262, 0.4126, 0.8307], ["Mg", 0.6177, 0.9196, 0.7256], ["Mg", 0.4877, 0.8285, 0.947], ["O", 0.3297, 0.4402, 0.701], ["Si", 0.1924, 0.2368, 0.8256], ["O", 0.3759, 0.2145, 0.6384], ["N", 0.879, 0.592, 0.6787], ["O", 0.2686, 0.9319, 0.777], ["O", 0.4609, 0.1247, 0.7423], ["Mg", 0.9115, 0.9863, 0.7701], ["O", 0.1488, 0.8197, 0.9614], ["Mg", 0.786, 0.9671, 0.9404]]}, "definitions": "The barrier for holes is the channel's valence edge less the insulator's, and that for electrons is the insulator's conduction edge less the channel's. By our own rule, the glass's valence edge passes over one filled level for every 20 anions, which in oxides usually puts it 0.2 to 0.7 eV under the highest, and with nitrogen can put it further. Its conduction edge passes over up to as many empty levels that are spread over fewer than ten atoms.", "run_times": ["r²SCAN and HSE06 on the channel's crystal (4 atoms): 11 s on 16 vCPUs (Intel Xeon).", "melt, quench and vibrations of the glass with PET-MAD, 6 runs (134 atoms): 1,095 to 1,670 s each on 4 vCPUs (Intel Xeon).", "r²SCAN relaxation of the glass in the DFT code, 6 runs (134 atoms): 159 to 777 s each on 16 vCPUs (AMD EPYC, Intel Xeon).", "levels of the glass in the DFT code, once with HSE06 and twice with dielectric-dependent PBE0, 6 runs (134 atoms): 255 to 763 s each on 16 vCPUs (AMD EPYC, Intel Xeon).", "melt and quench of the insulator on the channel with PET-MAD, 10 runs (314 atoms): 781 to 4,268 s each on 16 vCPUs (AMD EPYC, Intel Xeon).", "r²SCAN relaxation of the stack in the DFT code, 10 runs (404 atoms): 307 to 988 s each on 16 vCPUs (AMD EPYC, Intel Xeon)."]}